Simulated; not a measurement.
{"formula": "Rb3RhO3", "space_group": "Cmcm", "property": "spin–orbit splittings at the band edges", "method": {"name": "r²SCAN with spin–orbit coupling", "program": "dft", "known_error": "In our tests on 11 semiconductors with no atom heavier than tellurium, r²SCAN's split-off energies were typically 5% under the measured ones (in Carrier and Wei, arXiv:cond-mat/0403409), while its gaps are usually too narrow, and its spin splittings have had only one test against measurement (Sakano et al., arXiv:1205.3005)."}, "notes": ["The bands, and so the gap, were made self-consistent with spin–orbit coupling, with no atom moved.", "The crystal has an inversion, which with time reversal keeps every level twofold, so no band's spins are split.", "Coordinates of k are in the reciprocal axes of the conventional cell.", "The remaining notes are on the crystal's structure and ground state.", "In our tests on compounds of Rh, Ir, Pd, Pt or Au with oxygen or a halogen, the gap in r²SCAN was typically 30 to 50% narrower than HSE06's, which may itself be too wide."], "structure": {"cell": {"a": 9.262, "b": 11.507, "c": 5.792}, "sites": [["Rb", "4c", 0, 0.1089, 0.25], ["Rb", "8g", 0.1965, 0.3851, 0.25], ["Rh", "4c", 0, 0.7056, 0.25], ["O", "4c", 0, 0.8659, 0.25], ["O", "8g", 0.175, 0.6307, 0.25]], "relaxed_in": "r²SCAN", "starting_structure": "a calculated one from the Alexandria database"}, "values": {"r²SCAN_gap_without_the_coupling_eV": 1.11, "r²SCAN_gap_with_the_coupling_eV": 1.09, "valence_top_at": "Γ", "conduction_bottom_at": "near k = (0.5, 0.5, 0.42)", "valence_spin_splitting_meV": 0, "valence_spin_splitting_coefficient_α_eV_Å": 0, "conduction_spin_splitting_meV": 0, "conduction_spin_splitting_coefficient_α_eV_Å": 0}, "ground_state": {"method": "r²SCAN", "program": "dft", "energy_above_hull_meV_per_atom": 0, "magnetic_order": "none"}, "notes_on_the_results": {"notes": ["Without the coupling, neither edge is a threefold level that lies clear of the other bands, so no split-off energy is given."]}, "run_times": {"this_property": ["r²SCAN+SOC single point with band energies (14 atoms, 36 k-points, with a search for the band edges over many further k-points): 9 s on 16 vCPUs (AMD EPYC)."]}}